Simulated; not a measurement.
{"material": "amorphous SiO₂/largely crystalline HfO₂ with an oxide layer of Al", "family": "dipole layers between amorphous silica and largely crystalline hafnia", "design": {"dopant": "Al", "codopant": null, "share": 50}, "added_cations_1e14_per_cm2": {"Al": 7.26}, "method": "Learned potentials made this structure. NEP89 quenched the two films, and PET-MAD relaxed them, and then, with every mass set to 25 u, melted the middle of the stack at 5000 K, held it at 3200 K for 4.5 ps, cooled it to 1400 K in 9 ps and then to 100 K, and relaxed it. r²SCAN at 500 eV (PAW, Γ point, dipole correction) then relaxed it for up to 12 steps, towards 0.12 eV/Å. Atoms tagged 0 stayed where the potentials put them, and those tagged 2 moved as one body. The undoped stacks' and crystalline oxides' values were calculated beforehand in the DFT code, with the same PAW files. A threshold shift is the vacuum step of a blank, which is the same stack with a layer of HfO₂, less this stack's.", "check_against_measurements": "This method missed its check: for six elements, differences between mean shifts were 0.32 V off, where 0.25 was allowed and predicting no change gives 0.44. That supports a large change's direction, and not its size. The other quantities are unchecked. Measured with Al alone, in other stacks: +40 mV for each 10¹⁴/cm² (Suarez-Segovia et al., IEEE Electron Device Letters), and +0.12 V for 0.56 nm of its oxide (Zheng et al., IEEE Transactions on Electron Devices, 2022).", "limits": "There is no silicon channel, gate metal or fixed charge, and the layer was put at the interface by hand. The potentials have no explicit long-range electrostatics. PET-MAD's energies favour large dipoles more than r²SCAN's do, so it probably exaggerates differences between layers. The slab's free faces can set its gap. The melt's height is fixed by an assumed volume for each oxide, which the added thickness mostly repeats.", "note": "This is one small glass. Its step scatters from glass to glass by 0.6 to 1.2 V, depending on the layer, so only the mean of many is a prediction. A state's shares are as the DFT code divides it among the atoms, and another division would give other shares.", "zero_of_the_shifts": "The blank only adds HfO₂ to HfO₂, which should shift nothing, yet its vacuum step lies 0.26 ± 0.05 V from that of the stack with no layer, for an unknown cause. So the zero of these shifts is unsure by about that much, and those from the blank were mostly more negative than the measured ones.", "threshold_shift_of_all_cells_V": {"mean": 0.183, "standard_error": 0.08, "cells": 128, "mean_from_the_stack_with_no_layer": 0.448}, "r2SCAN": {"vacuum_step_hafnia_less_silica_eV": -1.633, "slab_gap_eV": 4.295, "highest_filled_state_shares": {"Si": 0.0, "O": 0.94, "Hf": 0.01, "Al": 0.05}, "lowest_empty_state_shares": {"Si": 0.0, "O": 0.42, "Hf": 0.57, "Al": 0.01}, "threshold_shift_V": 0.017, "largest_force_left_eV_per_angstrom": 0.053, "dopants": {"Al": {"effective_coordination_number": 4.01, "oxygen_bond_angstrom": 1.786, "share_of_its_oxygens_on_Si": 0.35, "share_of_its_oxygens_on_Hf": 0.62}}, "Si_O_Si_bridges": 44, "oxygens_on_one_Si": 8, "O_O_bonds": 0}, "structure_from_the_learned_potentials": {"cell_angstrom": [10.5, 10.5, 28.0], "elements": "Si O Si O O O O O O Si O O O O Si Si O Si O Si O O O O Si O Si Si O O Si O O Si Si Si O O O Si O Si O O O Si Si Si Si O O O O O O O O O O O Si Si O O Si O O Si O O O O Hf O O O O O O O O O O O Hf Hf Hf O Hf O O O O O Hf Hf O O Hf O Hf O O O Hf O O O O Hf Hf O O Hf O O O O Hf Hf O O Hf Hf O O Hf O O Hf O O O Hf Hf O O O Hf O Hf O Hf O O Al Al Al O O Al O O O O O O Al Al Al O O Al O", "tags": "11101010110010101110000110000110000010011010110111100110111000100001110011112122211211121222111221212222121122212221211121121112211112211221222211111111111111111111", "positions_angstrom": [[6.214, 9.763, 10.587], [10.312, 0.738, 9.983], [2.836, 8.26, 11.493], [9.895, 1.526, 5.986], [6.15, 2.519, 12.058], [2.95, 8.216, 5.264], [3.994, 7.291, 11.997], [3.954, 6.67, 8.689], [8.734, 1.92, 11.97], [1.834, 10.267, 13.552], [7.539, 0.433, 5.218], [5.524, 9.154, 5.189], [1.402, 7.456, 11.531], [8.316, 4.594, 7.63], [7.912, 8.683, 12.78], [4.426, 3.384, 8.512], [1.697, 2.373, 10.374], [7.253, 4.438, 8.854], [0.931, 0.858, 12.488], [0.412, 2.685, 6.529], [1.203, 8.597, 7.176], [1.874, 0.763, 8.154], [1.94, 2.366, 6.113], [7.424, 5.714, 9.9], [8.307, 5.852, 11.267], [10.326, 4.081, 5.964], [7.068, 9.426, 5.66], [8.041, 10.284, 8.259], [0.317, 2.795, 8.158], [5.608, 8.546, 9.723], [1.909, 2.25, 11.972], [9.375, 7.399, 7.21], [2.1, 6.208, 6.759], [9.219, 7.242, 5.592], [4.06, 9.236, 5.919], [2.875, 1.327, 6.964], [1.476, 3.553, 12.761], [3.12, 4.274, 8.184], [8.546, 5.795, 5.267], [7.627, 2.947, 11.515], [6.593, 9.342, 12.099], [1.636, 7.568, 5.986], [8.008, 7.147, 12.165], [5.764, 4.244, 8.159], [7.596, 3.221, 9.909], [4.826, 1.969, 11.27], [8.265, 1.59, 6.095], [4.227, 8.242, 8.939], [0.547, 6.793, 10.332], [4.54, 2.996, 10.063], [7.595, 10.185, 9.805], [0.289, 7.352, 5.059], [3.415, 0.221, 5.92], [9.882, 5.819, 10.916], [3.051, 8.752, 9.941], [9.588, 9.929, 7.923], [7.919, 4.493, 12.268], [5.196, 0.511, 10.655], [1.347, 8.953, 14.4], [7.849, 1.303, 7.674], [10.303, 8.498, 7.973], [2.657, 5.803, 8.233], [1.473, 5.942, 9.324], [7.112, 9.356, 7.292], [8.732, 4.411, 6.086], [4.313, 8.902, 7.47], [8.168, 8.371, 5.058], [0.877, 1.621, 9.174], [2.79, 9.601, 12.414], [10.383, 8.02, 9.506], [4.19, 2.051, 7.61], [7.878, 3.098, 5.593], [4.358, 10.231, 17.478], [7.65, 0.801, 19.24], [10.452, 3.476, 17.919], [10.322, 5.685, 14.186], [0.803, 4.346, 22.941], [5.9, 1.366, 17.079], [4.304, 4.347, 22.941], [0.804, 9.596, 22.942], [9.556, 1.937, 20.932], [4.41, 6.095, 19.315], [9.237, 0.837, 17.146], [7.804, 9.595, 22.941], [7.881, 10.015, 17.54], [6.046, 2.372, 18.894], [7.475, 5.016, 17.253], [4.305, 9.595, 22.941], [2.542, 7.604, 18.757], [6.055, 9.913, 21.122], [6.052, 1.94, 20.932], [9.555, 9.912, 21.121], [7.823, 8.631, 19.056], [2.65, 6.013, 14.115], [0.99, 4.985, 17.216], [2.553, 8.445, 22.512], [4.301, 7.155, 22.879], [6.101, 9.214, 16.734], [9.555, 3.196, 22.514], [7.77, 3.34, 18.458], [4.305, 5.78, 21.411], [7.806, 4.346, 22.942], [7.807, 7.154, 22.882], [4.306, 1.906, 22.888], [9.652, 7.425, 18.705], [2.554, 4.664, 21.123], [9.05, 8.435, 16.9], [7.715, 8.45, 14.405], [9.555, 4.66, 21.119], [6.055, 3.195, 22.515], [9.555, 8.444, 22.513], [0.826, 6.948, 16.259], [0.804, 7.154, 22.886], [4.306, 0.533, 21.416], [2.548, 7.191, 20.928], [4.346, 3.326, 19.381], [0.805, 1.905, 22.887], [4.399, 8.69, 18.922], [9.472, 7.037, 15.328], [2.526, 7.632, 15.463], [2.556, 1.943, 20.933], [7.607, 6.104, 15.183], [9.524, 1.998, 18.703], [2.554, 3.197, 22.516], [0.844, 1.149, 19.288], [0.831, 6.016, 19.11], [2.617, 2.114, 18.875], [6.056, 4.663, 21.123], [6.055, 7.188, 20.93], [6.09, 7.531, 18.912], [7.686, 6.013, 19.166], [4.314, 0.78, 19.232], [9.37, 5.835, 17.101], [7.806, 0.53, 21.414], [0.804, 5.782, 21.412], [0.776, 8.525, 18.884], [2.995, 1.301, 17.064], [7.804, 1.904, 22.884], [0.806, 0.532, 21.415], [1.565, 3.776, 15.518], [7.807, 5.779, 21.412], [9.558, 7.188, 20.93], [6.054, 8.445, 22.511], [2.556, 9.916, 21.124], [9.199, 9.582, 12.412], [1.34, 4.758, 14.016], [6.301, 7.699, 15.549], [2.688, 2.285, 15.515], [5.552, 5.281, 13.424], [7.133, 3.629, 15.372], [7.042, 4.811, 14.039], [6.217, 6.665, 17.101], [2.344, 0.886, 14.54], [4.252, 2.84, 15.107], [2.955, 6.21, 17.247], [2.912, 8.922, 16.971], [5.516, 4.064, 17.36], [4.296, 6.405, 13.458], [9.775, 0.559, 11.632], [4.044, 4.764, 18.196], [2.502, 3.892, 17.996], [3.492, 1.9, 12.176], [5.674, 2.844, 15.982], [4.655, 7.573, 14.836]]}, "structure_after_r2SCAN": {"cell_angstrom": [10.5, 10.5, 28.0], "elements": "Si O Si O O O O O O Si O O O O Si Si O Si O Si O O O O Si O Si Si O O Si O O Si Si Si O O O Si O Si O O O Si Si Si Si O O O O O O O O O O O Si Si O O Si O O Si O O O O Hf O O O O O O O O O O O Hf Hf Hf O Hf O O O O O Hf Hf O O Hf O Hf O O O Hf O O O O Hf Hf O O Hf O O O O Hf Hf O O Hf Hf O O Hf O O Hf O O O Hf Hf O O O Hf O Hf O Hf O O Al Al Al O O Al O O O O O O Al Al Al O O Al O", "tags": "11101010110010101110000110000110000010011010110111100110111000100001110011112122211211121222111221212222121122212221211121121112211112211221222211111111111111111111", "positions_angstrom": [[6.203, 9.776, 10.543], [10.311, 0.761, 9.947], [2.852, 8.268, 11.427], [9.895, 1.526, 5.986], [6.201, 2.502, 12.018], [2.95, 8.216, 5.264], [4.048, 7.308, 11.842], [3.954, 6.67, 8.689], [8.783, 1.956, 11.951], [1.838, 10.282, 13.461], [7.539, 0.433, 5.218], [5.524, 9.154, 5.189], [1.424, 7.46, 11.516], [8.316, 4.594, 7.63], [7.941, 8.726, 12.668], [4.426, 3.384, 8.512], [1.756, 2.366, 10.307], [7.248, 4.441, 8.832], [0.968, 0.872, 12.405], [0.412, 2.685, 6.529], [1.203, 8.597, 7.176], [1.874, 0.763, 8.154], [1.94, 2.366, 6.113], [7.416, 5.735, 9.852], [8.327, 5.878, 11.188], [10.326, 4.081, 5.964], [7.068, 9.426, 5.66], [8.041, 10.284, 8.259], [0.317, 2.795, 8.158], [5.605, 8.547, 9.703], [1.961, 2.246, 11.894], [9.375, 7.399, 7.21], [2.1, 6.208, 6.759], [9.219, 7.242, 5.592], [4.06, 9.236, 5.919], [2.875, 1.327, 6.964], [1.533, 3.573, 12.636], [3.12, 4.274, 8.184], [8.546, 5.795, 5.267], [7.666, 2.957, 11.471], [6.59, 9.37, 12.055], [1.636, 7.568, 5.986], [8.034, 7.183, 12.077], [5.764, 4.244, 8.159], [7.616, 3.225, 9.873], [4.863, 1.976, 11.237], [8.265, 1.59, 6.095], [4.222, 8.241, 8.925], [0.565, 6.808, 10.314], [4.562, 3.031, 10.066], [7.599, 10.192, 9.801], [0.289, 7.352, 5.059], [3.415, 0.221, 5.92], [9.9, 5.823, 10.866], [3.025, 8.783, 9.882], [9.588, 9.929, 7.923], [7.983, 4.515, 12.183], [5.19, 0.525, 10.591], [1.286, 8.975, 14.27], [7.849, 1.303, 7.674], [10.303, 8.498, 7.973], [2.657, 5.803, 8.233], [1.482, 5.943, 9.323], [7.112, 9.356, 7.292], [8.732, 4.411, 6.086], [4.313, 8.902, 7.47], [8.168, 8.371, 5.058], [0.886, 1.626, 9.148], [2.838, 9.589, 12.376], [10.393, 8.037, 9.508], [4.19, 2.051, 7.61], [7.878, 3.098, 5.593], [4.496, 10.331, 17.24], [7.804, 0.911, 18.974], [10.522, 3.603, 17.626], [10.469, 5.74, 14.053], [0.957, 4.489, 22.674], [6.059, 1.438, 16.817], [4.459, 4.49, 22.674], [0.958, 9.739, 22.675], [9.71, 2.08, 20.665], [4.557, 6.22, 19.049], [9.371, 0.96, 16.872], [7.959, 9.738, 22.674], [8.024, 10.135, 17.267], [6.18, 2.478, 18.632], [7.632, 5.112, 17.036], [4.46, 9.738, 22.674], [2.688, 7.715, 18.508], [6.209, 10.055, 20.855], [6.207, 2.082, 20.665], [9.71, 10.055, 20.854], [7.977, 8.756, 18.792], [2.766, 6.054, 13.94], [1.112, 5.082, 16.982], [2.708, 8.588, 22.245], [4.455, 7.298, 22.612], [6.223, 9.272, 16.54], [9.71, 3.338, 22.247], [7.903, 3.447, 18.234], [4.459, 5.923, 21.144], [7.961, 4.489, 22.675], [7.961, 7.296, 22.615], [4.46, 2.048, 22.621], [9.816, 7.566, 18.451], [2.708, 4.807, 20.856], [9.229, 8.573, 16.658], [7.779, 8.538, 14.287], [9.71, 4.802, 20.852], [6.209, 3.338, 22.248], [9.71, 8.587, 22.246], [0.965, 7.044, 16.093], [0.959, 7.296, 22.619], [4.46, 0.676, 21.149], [2.703, 7.334, 20.661], [4.504, 3.455, 19.127], [0.96, 2.047, 22.62], [4.534, 8.816, 18.691], [9.63, 7.156, 15.121], [2.65, 7.696, 15.264], [2.711, 2.086, 20.666], [7.764, 6.179, 14.978], [9.659, 2.105, 18.436], [2.709, 3.34, 22.249], [0.99, 1.292, 19.023], [0.986, 6.143, 18.861], [2.767, 2.245, 18.628], [6.21, 4.806, 20.856], [6.21, 7.331, 20.663], [6.239, 7.664, 18.646], [7.806, 6.131, 18.921], [4.469, 0.905, 18.981], [9.5, 5.975, 16.894], [7.96, 0.673, 21.147], [0.958, 5.925, 21.145], [0.938, 8.658, 18.644], [3.163, 1.425, 16.84], [7.959, 2.046, 22.617], [0.96, 0.675, 21.148], [1.744, 3.833, 15.337], [7.961, 5.922, 21.145], [9.712, 7.331, 20.663], [6.209, 8.588, 22.244], [2.71, 10.059, 20.857], [9.233, 9.602, 12.3], [1.462, 4.808, 13.849], [6.409, 7.762, 15.352], [2.839, 2.344, 15.283], [5.668, 5.332, 13.28], [7.295, 3.68, 15.165], [7.167, 4.884, 13.887], [6.343, 6.736, 16.868], [2.397, 0.892, 14.43], [4.405, 2.846, 14.831], [3.126, 6.324, 16.983], [3.059, 9.033, 16.711], [5.641, 4.149, 17.086], [4.405, 6.437, 13.294], [9.8, 0.594, 11.584], [4.19, 4.88, 17.942], [2.613, 4.048, 17.832], [3.53, 1.883, 12.137], [5.814, 2.914, 15.726], [4.768, 7.636, 14.634]]}, "run_times": ["melt and quench of 2 cells with the learned potential PET-MAD, 64 runs (164 atoms): 2,243 to 5,578 s each on 4 vCPUs (AMD EPYC, Intel Xeon).", "r²SCAN relaxation, 128 runs (164 atoms): 92 to 671 s each on 16 vCPUs (AMD EPYC, Intel Xeon).", "HSE06 single point, 4 runs (164 atoms): 344 to 856 s each on 16 vCPUs (AMD EPYC, Intel Xeon)."]}